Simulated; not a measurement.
{"formula": "NpMoC2", "space_group": "Pnma", "property": "plasma frequency and Fermi velocity", "method": {"name": "r²SCAN", "program": "The DFT code and BoltzTraP2 26.3.1", "known_error": "In our tests on 28 metals, its plasma frequencies missed the measured ones by 13% in the median and were mostly too high, most of all in the magnets Fe and FeSn, at 1.7 and 2.6 times the measured."}, "notes": ["BoltzTraP2 interpolated the bands from 704 irreducible k-points. The sums over the Fermi surface are at 300 K, without spin–orbit coupling. The plasma frequency is Drude's, unscreened. All electrons are taken to have one mean free path λ, which isn't calculated. Correlations that make electrons heavier are left out.", "In reality an actinide's 5f bands are much changed by spin–orbit coupling and by correlation, which are left out, so these figures are only a rough guide wherever those bands reach the Fermi level.", "These are the figures of the magnetic order that is given, and can change much with that order.", "The remaining notes are on the crystal's structure and ground state.", "A partly filled 5f shell has several states in r²SCAN, and a calculation can end in one that is up to 0.1 eV per atom above the lowest, with another gap and another ranking of the magnetic orders. In our tests, r²SCAN's volumes for metals with moments on uranium, plutonium or americium ran from 6% too small to 15% too large.", "The ground state's moments on neptunium are the spins alone, without the orbital moments that spin–orbit coupling brings. The real moments on neptunium, and their order, may be quite different, and in many such metals they vanish.", "DFT can miss strong correlation in the 5f bands of neptunium, so the real states at the Fermi level may be quite different.", "r²SCAN can give a metal moments that are too large, or that the real one lacks, and can choose the wrong order."], "structure": {"cell": {"a": 5.75, "b": 3.288, "c": 10.87}, "sites": [["Np", "4c", 0.0768, 0.25, 0.1404], ["Mo", "4c", 0.4194, 0.25, 0.8949], ["C", "4c", 0.1682, 0.25, 0.7529], ["C", "4c", 0.2344, 0.25, 0.4875]], "relaxed_in": "r²SCAN", "starting_structure": "a guess, made by putting other elements into another crystal's structure, and relaxing or resizing it with learned potentials"}, "values": {"plasma_frequency_eV": 2.23, "rms_fermi_velocity_1e5_m_per_s": 2.35, "resistivity_times_mean_free_path_1e-16_ohm_m2": 24.9, "lowest_plasma_frequency_eV": 1.55, "highest_plasma_frequency_eV": 2.63, "resistivity_times_mean_free_path_along_best_axis_1e-16_ohm_m2": 18.4, "resistivity_times_mean_free_path_along_worst_axis_1e-16_ohm_m2": 44.0}, "ground_state": {"method": "r²SCAN", "program": "dft", "energy_above_hull_meV_per_atom": 0, "magnetic_order": "antiferromagnetic"}, "notes_on_the_results": {"notes": ["The plasma frequency is 2.63 eV along b, 2.37 along c and 1.55 along a, with a root mean square of 2.23. On their own k-mesh, these sums have 0.44 states per eV and atom at the Fermi level.", "The resistivity times λ is 18.4 × 10⁻¹⁶ Ω m² along b, 22.9 along c and 44.0 along a, with a harmonic mean of 24.9."]}, "run_times": {"this_property": ["r²SCAN single point with band energies, 6 runs (16 atoms, 480 k-points, spin-polarised): from 2.7 min to 9.9 min (both of those: bands at 320 k-points) on 16 vCPUs (Intel Xeon), summing to 31 min.", "BoltzTraP2, band interpolation and Boltzmann transport, 3 runs (16 atoms): from 6 s (22 bands, 105 irreducible k-points) to 7 s (20 bands, 704 irreducible k-points) on 4 vCPUs (AMD EPYC), summing to 20 s.", "Together these used 8.4 vCPU-hours."]}}